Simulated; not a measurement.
{"formula": "Al4GeO8", "space_group": "C2/m", "property": "surface energy and band edges", "of": {"face": "(0 0 1)", "termination": "O, with Al at 0.72 Å beneath it as cut"}, "method": {"name": "r²SCAN on a slab, with HSE06 for the band edges that are marked so", "program": "dft", "known_error": "In our tests on ten faces, ionisation energies were on average 0.4 eV off in HSE06 and 0.8 in r²SCAN, and up to 1.1 and 1.7 too low (MgO), and seven faces' affinities 0.3 and 0.4 eV off on average, and up to 0.9 and 1.2; the surface energy is untested."}, "notes": ["The band edges are the crystal's own, and leave out the face's states in the gap.", "The cut breaks 23.4 Al–O (1.98 Å) bonds per nm², for the two new faces together.", "The slab is bare and stoichiometric. A learned potential (PET-OMat) chose its cut and starting positions, from which r²SCAN relaxed it, with its middle held. A reconstruction may have been missed.", "The remaining notes are on the crystal's structure and ground state.", "The gap in r²SCAN is typically 20 to 30% too narrow, by our tests."], "structure": {"cell": {"a": 11.731, "b": 2.911, "c": 9.144, "beta": 124.61}, "sites": [["Al", "4i", 0.2396, 0, 0.6357], ["Al", "4i", 0.4622, 0, 0.2856], ["Ge", "2a", 0, 0, 0], ["O", "4i", 0.1072, 0, 0.69], ["O", "4i", 0.1651, 0, 0.2205], ["O", "4i", 0.3557, 0, 0.5403], ["O", "4i", 0.4386, 0, 0.0773]], "relaxed_in": "r²SCAN", "starting_structure": "a calculated one, made by putting other elements into a structure from the Materials Project or the Crystallography Open Database and relaxing it with the learned potential PET-OMat", "slab": {"atoms": 39, "thickness_A": 22.6, "surface_cell": {"a": 2.91, "b": 6.04, "gamma": 103.9}}}, "values": {"surface_energy_J_per_m2": 1.74, "ionisation_energy_eV": 8.38, "electron_affinity_eV": 3.58, "ionisation_energy_hse06_eV": 9.24, "electron_affinity_hse06_eV": 3.29, "gap_at_face_eV": 2.88, "filled_surface_states_above_valence_top_eV": 1.52, "empty_surface_states_below_conduction_bottom_eV": 0.41, "tensile_surface_stress_averaged_over_directions_N_per_m": 1.8, "outer_atoms_move_out_from_slab_middle_A": {"O": -0.1}}, "ground_state": {"method": "r²SCAN", "program": "dft", "energy_above_hull_meV_per_atom": 16, "magnetic_order": "none"}, "run_times": {"this_property": ["The learned potential PET-OMat, first guess at the structure, which DFT may not use (13 atoms): 10 s on 4 vCPUs (Intel Xeon).", "The learned potential PET-OMat, screening and relaxations of candidate slabs, 3 runs (at most 128 atoms): from 76 s (1 face) to 7.4 min (14 faces) on 16 vCPUs, summing to 10 min.", "r²SCAN relaxation in a fixed cell (26 atoms, 18 k-points, cell with vacuum, 4 steps): 24 s on 4 vCPUs (Intel Xeon Platinum 8124M).", "r²SCAN relaxation in a fixed cell, 5 runs (cell with vacuum): from 8 s (26 atoms, 18 k-points, 5 steps) to 57 s (156 atoms, 4 k-points, 6 steps) on 16 vCPUs (AMD EPYC), summing to 2.1 min.", "r²SCAN single point, 7 runs: from 10 s (26 atoms, 10 k-points, cell with vacuum) to 26 s (26 atoms, 21 k-points, cell with vacuum) on 4 vCPUs, summing to 1.7 min.", "r²SCAN single point, 5 runs (cell with vacuum): from 9 s (39 atoms, 28 k-points) to 43 s (156 atoms, 6 k-points) on 16 vCPUs (AMD EPYC), summing to 2.0 min.", "r²SCAN single point with band energies, 3 runs (cell with vacuum): from 19 s (39 atoms, 21 k-points, bands at 44 k-points) to 89 s (156 atoms, 6 k-points, bands at 14 k-points) on 16 vCPUs (AMD EPYC), summing to 2.1 min.", "r²SCAN single point with band energies, 2 runs (13 atoms, bands at 1 k-point): 7 s (48 k-points) and 8 s (81 k-points) on 4 vCPUs (Intel Xeon).", "HSE06 single point with band energies (13 atoms, 48 k-points, bands at 1 k-point): 11 s on 16 vCPUs (AMD EPYC).", "HSE06 single point, 2 runs (26 atoms, 10 k-points, cell with vacuum): 53 to 91 s each on 16 vCPUs (AMD EPYC).", "HSE06 single point (104 atoms, 4 k-points, cell with vacuum): 23 min on 32 vCPUs (AMD EPYC).", "Together these used 17 vCPU-hours.", "These runs were for 3 cuts of its faces together."]}}